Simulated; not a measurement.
{"formula": "Cs2V3O8", "space_group": "P4bm", "property": "Bader charges", "method": {"name": "r²SCAN+U (U = 1 eV on V), with Bader's analysis of the density", "program": "our DFT code", "known_error": "In our tests on over 100 crystals, our DFT code's and VASP's mean charges of an element differed by 0.01 e in the median, and by about 0.3 e at most, in perchlorates, where our DFT code's match a calculation with all the electrons."}, "notes": ["Sites are numbered by element in the order of the structure's list, and are given only where an element's atoms differ by 0.05 e or more.", "A Bader charge is not an oxidation state: in a salt it's usually smaller, and in an alloy it also counts how the atoms share the space.", "Our own script averages the atoms' charges, and gives any maximum of the density on a bond between two like atoms of a non-metal or metalloid to those atoms.", "The remaining notes are on the crystal's structure and ground state.", "r²SCAN+U can choose the wrong magnetic order, or give one to a crystal that really has none.", "A U can give moments to a compound with one d electron that really has none, as it does the metal SrVO₃, and VO₂, whose ions really pair."], "caution": "The crystal's structure or ground state is in some doubt; see the notes after the results.", "structure": {"cell": {"a": 8.92, "c": 6.088}, "sites": [["Cs", "4c", 0.171, 0.671, 0], ["V", "2a", 0, 0, 0.4744], ["V", "4c", 0.3667, 0.8667, 0.4772], ["O", "2a", 0, 0, 0.7376], ["O", "2b", 0.5, 0, 0.3704], ["O", "4c", 0.3709, 0.8709, 0.745], ["O", "8d", 0.0839, 0.1933, 0.3786]], "relaxed_in": "r²SCAN+U (U = 1 eV on V)", "starting_structure": "a measured one from the Crystallography Open Database"}, "values": {"mean_charges_e": {"Cs": 0.9, "V": 2.23, "O": -1.06}, "charges_of_unlike_sites_e": {"V1": 2.15, "V2": 2.26, "O1": -0.9, "O2": -1.16, "O3": -0.99, "O4": -1.11}, "mean_basin_volumes_Å3": {"Cs": 36.4, "V": 8.0, "O": 18.0}}, "ground_state": {"method": "r²SCAN+U", "program": "our DFT code", "energy_above_hull_meV_per_atom": 0, "magnetic_order": "ferromagnetic", "kind_of_order_is_decided_in_this_method": false}, "notes_on_the_results": {"notes": ["The remaining notes are on the crystal's structure and ground state.", "The magnetic order is undecided, since the lowest states are too close to rank with confidence."]}, "run_times": {"this_property": ["Our DFT code, r²SCAN+U single point with Bader charges (26 atoms, 128 k-points, spin-polarised): 71 s on 16 vCPUs (AMD EPYC)."]}}